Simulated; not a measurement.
{"formula": "La2ZnPtO6", "space_group": "R-3", "property": "lattice thermal conductivity", "of": {"temperature_K": 600}, "method": {"name": "the phonons' Boltzmann equation with three-phonon, four-phonon and isotope scattering, and wave-like tunnelling between branches, on forces from r²SCAN", "program": "The DFT code, phono3py 4.13 and FourPhonon 1.3, with our own scripts for the force constants", "known_error": "In our tests near 300 K, some in PBEsol, crystals that were too anharmonic for this method or had imaginary modes came out at 0.3 to 4 times the measured value."}, "notes": ["The crystal is taken as perfectly ordered, and any mixing of its elements on one kind of site, as in a solid solution, would usually lower the conductivity, and greatly if their masses differ widely.", "Wavevectors q are in the reciprocal axes of the conventional cell.", "The values leave out spin–orbit coupling.", "The remaining notes are on the crystal's structure and ground state.", "The gap of an oxide of Zn, Cd, In or tetravalent Sn in r²SCAN is often half the real one."], "caution": "Some of these results are doubtful; see the notes after them.", "structure": {"cell": {"a": 5.708, "c": 13.307}, "sites": [["La", "6c", 0, 0, 0.2507], ["Zn", "3a", 0, 0, 0], ["Pt", "3b", 0, 0, 0.5], ["O", "18f", 0.0047, 0.4204, 0.2497]], "relaxed_in": "r²SCAN", "starting_structure": "a calculated one, made by putting other elements into a structure from the Materials Project or the Crystallography Open Database and relaxing it with the learned potential PET-OMat"}, "values": {"conductivity_W_per_m_K": null}, "ground_state": {"method": "r²SCAN", "program": "dft", "energy_above_hull_meV_per_atom": 12, "magnetic_order": "none"}, "notes_on_the_results": {"notes": ["The conductivity isn't settled, since at 600 K the calculated widths of its phonons are on average 29.2% of their frequencies, counting none as over 100%, and we trust this perturbation theory only up to 8%. Without four-phonon scattering, whose calculated rates are unsure once they are so high, the mean width would be 8.9%. The fitted force constants give no imaginary phonon.", "The solution itself came to 0.99 W/(m K), as a mean over directions. That and the figures below may be far off, and count as no values. In our tests, crystals that were too anharmonic mostly came out at 0.4 to 0.9 times their measured conductivities, but CuI at 4 times. The force constants were fitted to the forces in 142 randomly displaced supercells, with Born charges found by perturbation theory with r²SCAN.", "By direction, the solution came to 1.03 W/(m K) in the plane of a and b, and 0.93 along c.", "The heat capacity is 3.13 MJ/(m³ K). In displacements as large as classical thermal motion's, the cubic forces are 22% of the harmonic ones. The strongest bonds set that figure, which says little of a loosely held atom. Over all the modes, most of which carry little heat, the phonons' widths are on average 29.2% of their frequencies, and would be 8.9% without four-phonon scattering. Four-phonon collisions make 43% of the scattering of those that carry the heat.", "Half of the heat is carried by phonons below 191 cm⁻¹, and nine tenths below 581, in a spectrum that reaches 673 and whose widest gap runs from 477 to 521. Half is carried by free paths of over 0.39 nm, in modes that hold 6.8% of the heat capacity. Half is carried by phonons that are faster than 2.2 km/s, and half by those that live longer than 0.19 ps. These medians follow whichever modes still carry the heat, so more scattering can raise them.", "By frequency, in steps of 100 cm⁻¹ from zero, the shares of the heat are 35, 17, 7, 7, 9, 21 and 6%. By branch, counted from the lowest at each wavevector, the first 6 carry 9, 20, 2, 1, 3 and 2%, and the other 24 together 63%.", "These are the 8 modes with the largest shares of the heat on this mesh of 1,215 wavevectors, each with its number of equivalent wavevectors, its frequency, speed and lifetime, and their joint share: branch 2 at q = (1/9, 0, 1/5), ×6, 25 cm⁻¹, 2.8 km/s, 4.6 ps, 3.1%; branch 2 at q = (1/9, 0, 0), ×6, 22 cm⁻¹, 2.8 km/s, 3.2 ps, 2.6%; branch 1 at q = (1/9, 0, 0), ×6, 18 cm⁻¹, 2.4 km/s, 3.2 ps, 1.9%; branch 2 at q = (0, 1/9, 1/5), ×6, 24 cm⁻¹, 2.6 km/s, 2.4 ps, 1.3%; branch 1 at q = (1/9, 0, 1/5), ×6, 24 cm⁻¹, 2.7 km/s, 1.9 ps, 1.2%; branch 2 at q = (1/9, 0, 2/5), ×6, 36 cm⁻¹, 2.8 km/s, 1.4 ps, 0.7%; branch 1 at q = (0, 1/9, 1/5), ×6, 23 cm⁻¹, 2.6 km/s, 1.1 ps, 0.6%; branch 2 at q = (1/9, 1/9, 1/5), ×6, 39 cm⁻¹, 2.6 km/s, 1.4 ps, 0.6%. The modes nearest Γ also stand for the longer waves that the mesh misses, so their shares, and those of the lowest frequencies, depend on the mesh. The four-phonon rates are sampled at random, so the lifetime and share of a mode that is scattered mostly that way can be far off.", "It would be 51% higher without four-phonon scattering, the same with one isotope of each element, and the same by relaxation times, which treat every collision as resisting the flow. Tunnelling between modes gives 68% of it, or 0.67 W/(m K), which is left out of the shares of the heat above. In grains of 100 nm, whose walls scatter every phonon, it is 0.99 W/(m K), or 100% as much. That includes 0.67 W/(m K) of tunnelling, which was calculated again with the walls' scattering added to the modes' widths. Of the heat in those grains, tunnelling aside, half is carried below 197 cm⁻¹ and nine tenths below 583, and the lowest three branches carry 30%. With tunnelling, the conductivity within such a grain is 1.02 W/(m K) along a, 1.02 along b and 0.92 along c. Tunnelling isn't calculated again for the mean values without four-phonon scattering and with one isotope of each element, but is held at 0.67 W/(m K).", "By the fitted force constants, the lowest optical mode at Γ is 50 cm⁻¹, with 71% of its kinetic energy on O and 29% on La; and the lowest mode of the waves that double the cell, at q = (1/2, 0, 1/2), is 54 cm⁻¹, with 64% of its kinetic energy on La and 31% on O. A mode can be low because its atoms are heavy, so these shares needn't show which atom is held most loosely.", "At 600 K its phonons are strongly damped. Heat then also shifts their frequencies, which is left out, and can change the value by a third or more.", "A separate calculation of its harmonic spectrum, by frozen waves, found no imaginary mode at its own wavevectors.", "The remaining notes are on the crystal's structure and ground state.", "The crystal lies 12 meV per atom above another structure of this formula, one built by analogy with a form of Pr₂ZnPtO₆, in space group P2_1/c."]}, "run_times": {"this_property": ["Drawing of randomly displaced supercells: 2 s on 4 vCPUs (AMD EPYC).", "r²SCAN single point, 24 runs (50 atoms): from 7 s (9 k-points) to 17 s (16 k-points) on 16 vCPUs (AMD EPYC), summing to 4.3 min.", "r²SCAN single point, 122 runs: from 10 s (30 atoms, 9 k-points) to 27 s (50 atoms, 2×2×2 k-mesh) on 4 vCPUs (AMD EPYC), summing to 37 min.", "r²SCAN DFPT permittivity and Born charges with their ground state (10 atoms, 5×5×5 k-mesh, further k-points of its own for the field's response): 20 s on 16 vCPUs (AMD EPYC).", "phono3py and FourPhonon, phonon Boltzmann transport with three-phonon scattering and randomly sampled four-phonon processes, after a fit of force constants to given forces (10 atoms, 1,215 three-phonon q-points): 4.3 min on 16 vCPUs (AMD EPYC).", "Together these used 4.8 vCPU-hours."]}}